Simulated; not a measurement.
{"formula": "Fe2B", "space_group": "I4/mcm", "property": "relaxed structure and ground state", "method": {"name": "PBE", "program": "dft", "in_general": "The crystal is relaxed with density functional theory in a plane-wave PAW code, using PBE, a GGA functional, with spin. DFT starts from a learned potential's guess (PET-MAD or PET-OMat) where that lies near the starting structure, and from the starting structure too where the guess goes far. A few collinear magnetic orders are tried wherever a moment survives, and the relaxation keeps the starting symmetry unless such an order lowers it. All this is at 0 K, for perfectly ordered crystals, without zero-point energy, spin–orbit coupling, a Hubbard U or long-range dispersion forces."}, "values": {"volume_Å3_per_atom": 8.99, "density_g_per_cm3": 7.55, "formation_energy_eV_per_atom": -0.313, "band_gap_eV": 0.0, "magnetic_order": "ferromagnetic", "net_spin_moment_μB_per_formula_unit": 3.66, "largest_atomic_spin_moment_μB": 1.87}, "structure": {"cell": {"a": 5.048, "c": 4.232}, "sites": [["Fe", "8h", 0.1667, 0.6667, 0], ["B", "4a", 0, 0, 0.25]], "relaxed_in": "PBE", "starting_structure": "a measured one from the Crystallography Open Database", "before_relaxation": {"space_group": "I4/mcm", "cell": {"a": 5.109, "c": 4.249}, "sites": [["Fe", "8h", 0.1661, 0.6661, 0], ["B", "4a", 0, 0, 0.25]]}}, "measured": ["Measured at an unlisted temperature: a = 5.109 Å and c = 4.249 Å (Anisotropy in single-crystal refractory compounds, Proceedings of an international symposium 1, 3, 1968; COD 1511153). The relaxed volume is 2.8% smaller. In the measured cell, the relaxed fractional coordinates put every atom within 0.01 Å of its measured place."], "notes_on_the_results": {"notes": ["Relaxed Fe₂B: space group I4/mcm, 6 atoms in the primitive cell, 8.99 Å³ per atom, 7.55 g/cm³", "Neighbours: Fe has 4 B at 2.16 Å and 11 Fe at 2.38 to 2.70 Å. B has 2 B at 2.12 Å and 8 Fe at 2.16 Å.", "Formation energy: −0.313 eV per atom, from ferromagnetic bcc Fe (space group Im-3m) and α-rhombohedral B (space group R-3m).", "Magnetism: ferromagnetic, with a net moment of 3.66 μB per formula unit (μ₀M = 1.581 T). The moments within atomic spheres, whose radii are about 0.4 of each atom's shortest bond and so grow with it, are Fe 1.87, B −0.12 μB.", "This is the lowest state found from 15 collinear starts. On the structure relaxed from parallel spins, rougher runs with fewer k-points give the states these energies in meV per Fe, by the share of Fe–Fe pairs that are opposed: parallel, 0; none at 2.38 Å, half at 2.43 Å, none at 2.66 Å and none at 3.76 Å, +80; none at 2.38 Å, half at 2.43 Å, half at 2.66 Å and all at 3.76 Å, +101; none at 2.38 Å, half at 2.43 Å, half at 2.66 Å and all at 3.76 Å (0.2 to 1.9 μB on Fe), +101; all at 2.38 Å, none at 2.43 Å, half at 2.66 Å and all at 3.76 Å, +134. With each relaxed and with the full k-points, the best other state of short period (none at 2.38 Å, none at 2.43 Å and all at 3.76 Å) lies 87 meV per Fe higher. An order that turns over less often, as with two layers up and two down, or unevenly, as with one spin in four, lies closer to parallel spins, at +80 meV per Fe in the rougher runs, but isn't counted as the best other state. The list leaves out further states, from +151 up.", "Band gap (PBE): none, so it is a metal. The density of states at the Fermi level, averaged over about 0.1 eV, is 0.75 per eV per atom. Its spin polarisation is 22%, in favour of the minority spin."]}, "run_times": {"this_calculation": ["PBE single point, 18 runs: from 4 s (6 atoms, 192 k-points, spin-polarised) to 11 s (12 atoms, 360 k-points, spin-polarised, light settings) on 4 vCPUs, summing to 2.1 min.", "PBE single point, 2 runs (12 atoms, 864 k-points, spin-polarised): 7 to 15 s each on 16 vCPUs (AMD EPYC).", "PBE relaxation (6 atoms, 9×9×9 k-mesh, spin-polarised, 7 steps): 9 s on 4 vCPUs (AMD EPYC).", "PBE relaxation, 3 runs (12 atoms, 360 k-points, spin-polarised): from 9 s (10 steps) to 10 s (6 steps) on 16 vCPUs (AMD EPYC), summing to 28 s.", "PBE single point (6 atoms, 9×9×9 k-mesh, spin-polarised, light settings): 29 s on 4 vCPUs (Intel Xeon).", "PBE single point with band energies (6 atoms, 12×12×12 k-mesh, bands at 349 k-points, spin-polarised): 13 s on 4 vCPUs (AMD EPYC).", "Together these used 25 vCPU-minutes."]}}